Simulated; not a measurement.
{"material": "amorphous SiO₂/largely crystalline HfO₂ with an oxide layer of 75% Ti and 25% Hg", "family": "dipole layers between amorphous silica and largely crystalline hafnia", "design": {"dopant": "Ti", "codopant": "Hg", "share": 25}, "added_cations_1e14_per_cm2": {"Hg": 1.81, "Ti": 5.44}, "method": "Learned potentials made this structure. NEP89 quenched the two films, and PET-MAD relaxed them, and then, with every mass set to 25 u, melted the middle of the stack at 5000 K, held it at 3200 K for 4.5 ps, cooled it to 1400 K in 9 ps and then to 100 K, and relaxed it. r²SCAN at 500 eV (PAW, Γ point, dipole correction) then relaxed it for up to 12 steps, towards 0.12 eV/Å. Atoms tagged 0 stayed where the potentials put them, and those tagged 2 moved as one body. The undoped stacks' and crystalline oxides' values were calculated beforehand in the DFT code, with the same PAW files. A threshold shift is the vacuum step of a blank, which is the same stack with a layer of HfO₂, less this stack's.", "check_against_measurements": "This method missed its check: for six elements, differences between mean shifts were 0.32 V off, where 0.25 was allowed and predicting no change gives 0.44. That supports a large change's direction, and not its size. The other quantities are unchecked. No measured shift was compared for Hg. Measured with Ti alone, in other stacks: about +0.25 V for 1 nm of its oxide (Maeng et al., Applied Physics Letters 96, 082905, 2010).", "limits": "There is no silicon channel, gate metal or fixed charge, and the layer was put at the interface by hand. The potentials have no explicit long-range electrostatics. PET-MAD's energies favour large dipoles more than r²SCAN's do, so it probably exaggerates differences between layers. The slab's free faces can set its gap. The melt's height is fixed by an assumed volume for each oxide, which the added thickness mostly repeats.", "note": "This is one small glass. Its step scatters from glass to glass by 0.6 to 1.2 V, depending on the layer, so only the mean of many is a prediction. A state's shares are as the DFT code divides it among the atoms, and another division would give other shares.", "zero_of_the_shifts": "The blank only adds HfO₂ to HfO₂, which should shift nothing, yet its vacuum step lies 0.26 ± 0.05 V from that of the stack with no layer, for an unknown cause. So the zero of these shifts is unsure by about that much, and those from the blank were mostly more negative than the measured ones.", "threshold_shift_of_all_cells_V": {"mean": -0.39, "standard_error": 0.068, "cells": 112, "mean_from_the_stack_with_no_layer": -0.12}, "r2SCAN": {"vacuum_step_hafnia_less_silica_eV": -1.885, "slab_gap_eV": 2.986, "highest_filled_state_shares": {"O": 0.88, "Si": 0.03, "Hf": 0.0, "Ti": 0.01, "Hg": 0.09}, "lowest_empty_state_shares": {"O": 0.29, "Si": 0.01, "Hf": 0.04, "Ti": 0.48, "Hg": 0.19}, "threshold_shift_V": -0.011, "largest_force_left_eV_per_angstrom": 0.256, "dopants": {"Hg": {"effective_coordination_number": 2.59, "oxygen_bond_angstrom": 2.094, "share_of_its_oxygens_on_Si": 0.67, "share_of_its_oxygens_on_Hf": 0.17}, "Ti": {"effective_coordination_number": 4.44, "oxygen_bond_angstrom": 1.874, "share_of_its_oxygens_on_Si": 0.4, "share_of_its_oxygens_on_Hf": 0.56}}, "Si_O_Si_bridges": 40, "oxygens_on_one_Si": 16, "O_O_bonds": 0}, "structure_from_the_learned_potentials": {"cell_angstrom": [10.5, 10.5, 29.0], "elements": "O O O O Si Si O Si Si Si Si O O Si O O O O Si O O O Si O O O Si Si O Si Si Si Si O O O O Si O O O Si O Si O O O O Si O O O O O O Si Si O Si O O O O O Si O O O O Si O O Hf O O O O O O O O O O O O O O Hf O Hf O Hf O O Hf O O O O O Hf Hf O Hf O O O O O Hf O Hf Hf Hf O Hf O Hf O Hf O O O O O O Hf Hf Hf O Hf O O O Hf Hf Hf O O O O Hf Hf O Ti Ti O Hg O Ti O O O O O O Ti O O O O Hg Ti O Ti O", "tags": "1110011010111111010010010010010001010111011110111000001101001110101001011121111211222112221122121211212122222221122212121212111222121121211211121111111111111111111111", "positions_angstrom": [[1.558, 3.309, 10.608], [9.382, 9.567, 11.951], [9.484, 7.252, 10.669], [1.158, 9.436, 7.212], [10.282, 9.322, 8.018], [7.97, 7.002, 11.196], [2.209, 9.336, 16.074], [3.871, 9.848, 6.526], [1.073, 1.757, 10.571], [7.702, 5.45, 6.478], [3.418, 0.384, 9.31], [4.864, 6.565, 11.227], [1.598, 5.888, 10.814], [7.771, 9.832, 11.808], [4.954, 4.626, 13.155], [6.866, 10.113, 13.116], [6.388, 6.367, 6.279], [1.145, 8.165, 11.871], [8.786, 3.986, 8.871], [4.925, 8.612, 6.356], [10.223, 4.622, 9.264], [4.45, 1.598, 8.848], [5.206, 7.167, 7.04], [7.357, 3.711, 14.137], [5.641, 7.363, 8.604], [8.546, 9.056, 5.438], [4.674, 6.207, 12.813], [4.771, 2.083, 7.335], [7.656, 3.997, 5.744], [1.235, 4.683, 9.826], [1.164, 9.407, 5.6], [3.706, 4.853, 7.935], [9.131, 0.048, 5.842], [4.856, 4.943, 9.115], [3.899, 6.18, 6.999], [8.062, 3.311, 10.133], [9.299, 10.493, 7.471], [8.586, 2.006, 10.943], [6.28, 2.77, 11.875], [8.964, 2.349, 12.465], [9.624, 7.906, 7.558], [10.318, 8.607, 11.029], [3.063, 6.531, 12.998], [6.005, 3.38, 13.333], [3.926, 10.293, 10.713], [0.422, 7.996, 5.192], [9.848, 4.508, 14.854], [7.122, 5.988, 10.294], [5.595, 6.23, 9.804], [3.931, 3.467, 7.103], [6.352, 2.299, 7.202], [4.395, 0.877, 6.292], [0.125, 0.099, 5.135], [2.744, 9.601, 5.342], [10.014, 1.65, 10.212], [1.233, 1.096, 13.62], [9.46, 7.758, 5.922], [7.678, 0.638, 10.815], [7.792, 2.586, 6.549], [8.871, 6.288, 5.702], [8.144, 6.329, 12.659], [5.328, 2.041, 14.132], [7.207, 8.447, 11.165], [8.246, 1.367, 5.559], [3.739, 9.288, 16.529], [8.867, 2.793, 7.76], [1.928, 1.016, 9.42], [2.251, 5.004, 8.634], [7.91, 5.144, 8.084], [1.638, 6.648, 12.213], [3.472, 9.816, 8.114], [0.097, 9.323, 9.604], [8.427, 9.046, 17.694], [7.907, 4.48, 18.127], [1.375, 9.587, 23.862], [0.337, 5.81, 20.047], [3.83, 9.692, 18.13], [4.569, 10.38, 15.608], [5.956, 1.86, 16.551], [6.617, 6.089, 23.865], [0.883, 0.599, 18.82], [2.871, 2.59, 20.108], [1.689, 7.837, 22.046], [9.432, 9.592, 23.813], [9.429, 6.096, 23.82], [8.576, 2.905, 16.448], [8.255, 2.623, 20.033], [5.47, 0.84, 23.434], [4.22, 4.347, 21.852], [8.062, 6.093, 22.343], [2.79, 9.684, 20.319], [4.148, 4.042, 17.3], [4.219, 0.84, 21.847], [6.945, 4.342, 22.049], [9.291, 4.473, 19.652], [6.944, 0.841, 22.049], [5.319, 7.232, 19.462], [4.175, 6.099, 23.81], [7.987, 5.975, 20.224], [8.174, 0.666, 18.27], [5.473, 4.341, 23.437], [3.574, 7.941, 19.662], [6.943, 7.841, 22.052], [7.188, 2.48, 17.902], [1.692, 0.84, 22.045], [9.472, 0.841, 21.859], [9.431, 2.591, 23.814], [6.618, 9.591, 23.865], [1.69, 4.343, 22.04], [2.807, 9.589, 22.329], [4.176, 9.592, 23.802], [9.668, 1.055, 19.679], [2.783, 0.831, 19.001], [0.227, 0.839, 23.44], [9.471, 4.343, 21.86], [5.469, 7.84, 23.438], [2.708, 1.301, 14.286], [0.228, 4.34, 23.441], [1.725, 7.757, 18.756], [0.225, 7.838, 23.444], [9.808, 7.467, 18.205], [1.374, 6.086, 23.863], [9.234, 9.47, 19.814], [1.374, 2.593, 23.856], [5.578, 3.712, 18.694], [0.271, 3.06, 19.694], [6.609, 0.329, 14.948], [2.81, 6.091, 22.332], [8.06, 9.591, 22.341], [4.177, 2.592, 23.801], [1.896, 4.335, 19.818], [6.618, 2.591, 23.861], [8.392, 1.056, 14.807], [3.396, 1.969, 17.364], [8.062, 2.591, 22.34], [6.462, 5.851, 18.791], [2.809, 2.592, 22.327], [5.495, 5.513, 16.861], [0.649, 10.182, 14.062], [9.472, 7.838, 21.859], [2.937, 6.062, 20.298], [0.054, 7.857, 19.971], [6.202, 7.191, 15.801], [4.219, 7.839, 21.849], [3.957, 1.737, 15.441], [0.542, 8.92, 15.335], [2.48, 4.962, 17.952], [5.087, 1.247, 11.432], [0.419, 2.349, 14.234], [0.941, 6.434, 17.578], [5.538, 7.021, 13.911], [1.401, 1.135, 12.018], [9.804, 7.901, 14.306], [4.432, 7.858, 16.433], [1.06, 6.923, 15.97], [3.525, 3.67, 15.416], [8.928, 4.68, 16.426], [7.242, 7.358, 17.726], [9.895, 9.532, 16.553], [7.078, 9.172, 16.029], [8.078, 6.14, 15.55], [1.754, 4.39, 14.453], [9.314, 6.261, 14.02], [0.626, 5.834, 13.211], [8.98, 2.645, 14.257], [10.31, 4.907, 17.657]]}, "structure_after_r2SCAN": {"cell_angstrom": [10.5, 10.5, 29.0], "elements": "O O O O Si Si O Si Si Si Si O O Si O O O O Si O O O Si O O O Si Si O Si Si Si Si O O O O Si O O O Si O Si O O O O Si O O O O O O Si Si O Si O O O O O Si O O O O Si O O Hf O O O O O O O O O O O O O O Hf O Hf O Hf O O Hf O O O O O Hf Hf O Hf O O O O O Hf O Hf Hf Hf O Hf O Hf O Hf O O O O O O Hf Hf Hf O Hf O O O Hf Hf Hf O O O O Hf Hf O Ti Ti O Hg O Ti O O O O O O Ti O O O O Hg Ti O Ti O", "tags": "1110011010111111010010010010010001010111011110111000001101001110101001011121111211222112221122121211212122222221122212121212111222121121211211121111111111111111111111", "positions_angstrom": [[1.607, 3.36, 10.606], [9.261, 9.672, 11.925], [9.373, 7.338, 10.686], [1.158, 9.436, 7.212], [10.282, 9.322, 8.018], [7.859, 7.12, 11.219], [1.979, 9.774, 16.119], [3.871, 9.848, 6.526], [1.127, 1.816, 10.681], [7.702, 5.45, 6.478], [3.446, 0.369, 9.33], [4.784, 6.666, 11.251], [1.453, 5.927, 10.877], [7.66, 9.942, 11.74], [4.753, 4.89, 13.31], [6.755, 10.264, 13.046], [6.388, 6.367, 6.279], [1.025, 8.298, 11.86], [8.786, 3.986, 8.871], [4.925, 8.612, 6.356], [10.222, 4.61, 9.268], [4.45, 1.598, 8.848], [5.206, 7.167, 7.04], [7.205, 4.044, 14.066], [5.641, 7.363, 8.604], [8.546, 9.056, 5.438], [4.517, 6.445, 12.859], [4.771, 2.083, 7.335], [7.656, 3.997, 5.744], [1.229, 4.725, 9.834], [1.164, 9.407, 5.6], [3.706, 4.853, 7.935], [9.131, 0.048, 5.842], [4.82, 4.97, 9.15], [3.899, 6.18, 6.999], [8.051, 3.352, 10.15], [9.299, 10.493, 7.471], [8.573, 2.063, 10.971], [5.959, 3.029, 11.942], [8.7, 2.411, 12.531], [9.624, 7.906, 7.558], [10.201, 8.702, 11.02], [2.904, 6.74, 12.988], [5.779, 3.633, 13.415], [4.037, 10.3, 10.71], [0.422, 7.996, 5.192], [9.565, 4.83, 15.018], [7.054, 6.035, 10.362], [5.533, 6.271, 9.841], [3.931, 3.467, 7.103], [6.352, 2.299, 7.202], [4.395, 0.877, 6.292], [0.125, 0.099, 5.135], [2.744, 9.601, 5.342], [10.046, 1.701, 10.38], [1.064, 1.459, 13.754], [9.46, 7.758, 5.922], [7.599, 0.76, 10.772], [7.792, 2.586, 6.549], [8.871, 6.288, 5.702], [7.996, 6.601, 12.745], [5.183, 2.353, 14.341], [7.094, 8.562, 11.103], [8.246, 1.367, 5.559], [3.477, 9.779, 16.692], [8.867, 2.793, 7.76], [1.955, 0.981, 9.575], [2.251, 5.004, 8.634], [7.91, 5.144, 8.084], [1.471, 6.782, 12.235], [3.472, 9.816, 8.114], [0.046, 9.383, 9.602], [8.063, 9.552, 17.769], [7.52, 5.024, 18.29], [0.879, 10.109, 24.063], [-0.11, 6.311, 20.246], [3.391, 10.116, 18.309], [4.434, 10.93, 15.948], [5.28, 2.963, 16.91], [6.121, 6.611, 24.066], [0.397, 1.129, 18.992], [2.39, 3.065, 20.289], [1.193, 8.359, 22.246], [8.936, 10.114, 24.014], [8.933, 6.618, 24.021], [8.119, 3.324, 16.686], [7.76, 3.14, 20.214], [4.974, 1.362, 23.635], [3.724, 4.869, 22.053], [7.566, 6.615, 22.544], [2.299, 10.193, 20.512], [3.903, 4.501, 17.521], [3.723, 1.362, 22.048], [6.449, 4.864, 22.25], [8.858, 4.993, 19.858], [6.448, 1.363, 22.25], [4.864, 7.782, 19.594], [3.679, 6.621, 24.011], [7.548, 6.511, 20.426], [7.703, 1.175, 18.41], [4.978, 4.863, 23.638], [3.11, 8.445, 19.882], [6.448, 8.363, 22.253], [6.761, 3.076, 18.17], [1.197, 1.362, 22.246], [8.976, 1.363, 22.06], [8.935, 3.113, 24.015], [6.122, 10.113, 24.066], [1.194, 4.865, 22.241], [2.311, 10.111, 22.53], [3.68, 10.114, 24.003], [9.188, 1.56, 19.852], [2.301, 1.309, 19.168], [-0.269, 1.361, 23.641], [8.975, 4.865, 22.061], [4.973, 8.362, 23.639], [2.462, 1.676, 14.556], [-0.268, 4.862, 23.642], [1.267, 8.249, 18.96], [-0.271, 8.36, 23.644], [9.369, 7.926, 18.388], [0.878, 6.608, 24.064], [8.805, 9.982, 19.968], [0.878, 3.115, 24.057], [5.192, 4.429, 19.084], [-0.211, 3.558, 19.931], [6.327, 0.542, 14.779], [2.314, 6.613, 22.533], [7.564, 10.113, 22.542], [3.681, 3.114, 24.002], [1.47, 4.829, 19.976], [6.122, 3.113, 24.062], [7.971, 1.48, 14.96], [2.91, 2.358, 17.541], [7.566, 3.113, 22.541], [6.064, 6.424, 18.969], [2.313, 3.114, 22.528], [5.15, 6.005, 17.019], [0.318, 10.615, 14.195], [8.976, 8.36, 22.06], [2.462, 6.576, 20.505], [-0.422, 8.349, 20.147], [5.922, 7.575, 15.888], [3.723, 8.361, 22.05], [3.686, 2.242, 15.71], [0.277, 9.332, 15.459], [2.114, 5.409, 18.154], [4.943, 1.411, 11.456], [0.19, 2.752, 14.176], [0.555, 6.888, 17.783], [5.319, 7.327, 13.961], [1.45, 1.336, 12.187], [9.612, 8.246, 14.407], [4.216, 8.391, 16.462], [0.724, 7.35, 16.17], [3.225, 4.117, 15.61], [8.616, 5.047, 16.582], [6.857, 7.897, 17.845], [9.614, 9.927, 16.683], [6.857, 9.534, 15.992], [7.814, 6.518, 15.66], [1.525, 4.786, 14.618], [9.106, 6.598, 14.16], [0.42, 6.107, 13.306], [8.734, 2.96, 14.254], [9.945, 5.347, 17.861]]}, "run_times": ["melt and quench of 2 cells with the learned potential PET-MAD, 64 runs (166 atoms): 3,304 to 5,383 s each on 4 vCPUs (AMD EPYC, Intel Xeon).", "r²SCAN relaxation, 123 runs (166 atoms): 114 to 1,283 s each on 16 vCPUs (AMD EPYC, Intel Xeon).", "HSE06 single point, 4 runs (166 atoms): 434 to 530 s each on 16 vCPUs (AMD EPYC)."]}